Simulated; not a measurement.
{"formula": "LaAgCdF6", "space_group": "P4_2nm", "property": "band gap", "method": {"name": "HSE06, without phonons or spin–orbit coupling, but for the values that name the coupling", "program": "dft"}, "values": {"band_gap_eV": 4.23, "gap_type": "indirect", "valence_top_at": "X", "conduction_bottom_at": "Γ", "least_direct_gap_eV": 4.31, "least_direct_gap_at": "Γ", "band_gap_with_spin_orbit_eV": 4.17}, "structure": {"cell": {"a": 5.346, "c": 11.087}, "sites": [["Ag", "2a", 0, 0, 0], ["La", "2a", 0, 0, 0.3318], ["Cd", "2a", 0, 0, 0.6644], ["F", "4c", 0.1839, 0.1839, 0.504], ["F", "4c", 0.1931, 0.1931, 0.8175], ["F", "4c", 0.2082, 0.2082, 0.1764]], "relaxed_in": "r²SCAN", "starting_structure": "a calculated one from the Alexandria database"}, "ground_state": {"method": "r²SCAN", "program": "dft", "energy_above_hull_meV_per_atom": 136, "band_gap_eV": 2.72, "magnetic_order": "none"}, "notes_on_the_results": {"notes": ["The gap with spin–orbit coupling is HSE06's, less the 0.06 eV that the coupling takes from the gap in r²SCAN on this structure."], "on_the_method": {"known_error": "In our tests on ten ionic halides to which it gave 4 to 6 eV, HSE06 was 1.1 to 2.6 eV narrower than the measured band gap."}}, "run_times": {"this_property": ["HSE06 single point with band energies (18 atoms, 36 k-points, bands at 3 k-points): 19 s on 16 vCPUs (AMD EPYC).", "r²SCAN+SOC single point with band energies (18 atoms, 32 k-points, with a search for the band edges over many further k-points): 71 s on 16 vCPUs (Intel Xeon).", "Together these used 24 vCPU-minutes.", "Of these, the runs added for a study of the band edges with spin–orbit coupling (methods run: r²SCAN+SOC) used 19 vCPU-minutes.", "A calculation may also rest on runs that weren't added for it."]}}